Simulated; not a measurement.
{"series": "Responses to fields and strains: ZrO2 with 2 X on cation sites and 2 N on anion sites, in a cell of 32 formula units, stress-free", "what_changes": "the element X", "about": "These values are gathered from the members' own records, and the series may have further members that aren't given here. A pair of members is compared in the methods that have both. The methods disagree on it if two put it in opposite orders, each by more than any stated margin, and it's otherwise too close to tell if one is within that margin. Signs are counted likewise. A percentage is null where the mean size is within the margin. Agreement between methods doesn't show that they're right.", "quantities": [{"quantity": "the polar phase's mean static permittivity", "methods_and_checks": ["DFT, for one domain at 0 K, from structures that the learned potential PET-MAD proposed. Each functional has its own relaxations. Against measurements, the static permittivity of stress-free cells in r²SCAN+rVV10 had errors of −31 to +145% (8 values) in HfO2 and its alloys and −11 to +27% (6 values) in ZrO2 and its alloys."], "members": [{"member": "Nb", "r²SCAN+rVV10": 26.4, "r²SCAN": 27.3, "PBEsol": 27.6, "LDA": 25.7, "HSE06": 26.3}, {"member": "Ta", "r²SCAN+rVV10": 25.8, "r²SCAN": 26.8, "PBEsol": 27.1, "LDA": 25.2, "HSE06": 25.6}, {"member": "V", "r²SCAN+rVV10": 26.9, "r²SCAN": 27.9, "PBEsol": 28.5, "LDA": 27.5, "HSE06": 26.4}], "agreement": {"margin": 0.3, "all methods": {"on_each_member's_sign": {"agree": 3, "disagree": 0}, "on_each_pair's_order": {"agree": 2, "disagree": 0, "too_close_to_tell": 1}}, "r²SCAN against r²SCAN+rVV10": {"on_each_member's_sign": {"agree": 3, "disagree": 0}, "on_each_pair's_order": {"agree": 3, "disagree": 0}, "mean_difference": 0.967, "mean_absolute_difference_as_percent_of_the_mean_size": 3.7, "mean_absolute_difference_in_changes_between_members_as_percent_of_their_mean_size": 9.1}, "PBEsol against r²SCAN+rVV10": {"on_each_member's_sign": {"agree": 3, "disagree": 0}, "on_each_pair's_order": {"agree": 3, "disagree": 0}, "mean_difference": 1.37, "mean_absolute_difference_as_percent_of_the_mean_size": 5.2, "mean_absolute_difference_in_changes_between_members_as_percent_of_their_mean_size": 36.4}, "LDA against r²SCAN+rVV10": {"on_each_member's_sign": {"agree": 3, "disagree": 0}, "on_each_pair's_order": {"agree": 3, "disagree": 0}, "mean_difference": -0.233, "mean_absolute_difference_as_percent_of_the_mean_size": 2.4, "mean_absolute_difference_in_changes_between_members_as_percent_of_their_mean_size": 118.2}, "HSE06 against r²SCAN+rVV10": {"on_each_member's_sign": {"agree": 3, "disagree": 0}, "on_each_pair's_order": {"agree": 2, "disagree": 0, "too_close_to_tell": 1}, "mean_difference": -0.267, "mean_absolute_difference_as_percent_of_the_mean_size": 1.0, "mean_absolute_difference_in_changes_between_members_as_percent_of_their_mean_size": 36.4}}}, {"quantity": "the polar phase's e33, in C/m²", "methods_and_checks": ["DFT, for one domain at 0 K, from structures that the learned potential PET-MAD proposed. Each functional has its own relaxations. Signs are for an axis along the polarisation, as counted from the fluorite structure. This quantity wasn't checked against measurements in HfO2 or ZrO2."], "members": [{"member": "Nb", "r²SCAN+rVV10": -1.69, "r²SCAN": -1.57, "PBEsol": -1.56, "LDA": -1.73, "HSE06": -1.52}, {"member": "Ta", "r²SCAN+rVV10": -1.63, "r²SCAN": -1.5, "PBEsol": -1.5, "LDA": -1.68, "HSE06": -1.43}, {"member": "V", "r²SCAN+rVV10": -1.77, "r²SCAN": -1.59, "PBEsol": -1.71, "LDA": -2.49, "HSE06": -1.46}], "agreement": {"margin": 0.015, "all methods": {"on_each_member's_sign": {"agree": 3, "disagree": 0}, "on_each_pair's_order": {"agree": 2, "disagree": 1}}, "r²SCAN against r²SCAN+rVV10": {"on_each_member's_sign": {"agree": 3, "disagree": 0}, "on_each_pair's_order": {"agree": 3, "disagree": 0}, "mean_difference": 0.143, "mean_absolute_difference_as_percent_of_the_mean_size": 8.4, "mean_absolute_difference_in_changes_between_members_as_percent_of_their_mean_size": 42.9}, "PBEsol against r²SCAN+rVV10": {"on_each_member's_sign": {"agree": 3, "disagree": 0}, "on_each_pair's_order": {"agree": 3, "disagree": 0}, "mean_difference": 0.107, "mean_absolute_difference_as_percent_of_the_mean_size": 6.3, "mean_absolute_difference_in_changes_between_members_as_percent_of_their_mean_size": 50.0}, "LDA against r²SCAN+rVV10": {"on_each_member's_sign": {"agree": 3, "disagree": 0}, "on_each_pair's_order": {"agree": 3, "disagree": 0}, "mean_difference": -0.27, "mean_absolute_difference_as_percent_of_the_mean_size": 15.9, "mean_absolute_difference_in_changes_between_members_as_percent_of_their_mean_size": 485.7}, "HSE06 against r²SCAN+rVV10": {"on_each_member's_sign": {"agree": 3, "disagree": 0}, "on_each_pair's_order": {"agree": 2, "disagree": 1}, "mean_difference": 0.227, "mean_absolute_difference_as_percent_of_the_mean_size": 13.4, "mean_absolute_difference_in_changes_between_members_as_percent_of_their_mean_size": 100.0}}}, {"quantity": "the polar phase's d33 with its plane clamped, in pm/V", "methods_and_checks": ["DFT, for one domain at 0 K, from structures that the learned potential PET-MAD proposed. Each functional has its own relaxations. Signs are for an axis along the polarisation, as counted from the fluorite structure. This quantity wasn't checked against measurements in HfO2 or ZrO2."], "members": [{"member": "Nb", "r²SCAN+rVV10": -4.44, "r²SCAN": -4.07, "PBEsol": -4.22, "LDA": -4.55, "HSE06": -3.8}, {"member": "Ta", "r²SCAN+rVV10": -4.22, "r²SCAN": -3.87, "PBEsol": -4.02, "LDA": -4.38, "HSE06": -3.53}, {"member": "V", "r²SCAN+rVV10": -4.85, "r²SCAN": -4.3, "PBEsol": -4.89, "LDA": -7.71, "HSE06": -3.82}], "agreement": {"margin": 0.05, "all methods": {"on_each_member's_sign": {"agree": 3, "disagree": 0}, "on_each_pair's_order": {"agree": 2, "disagree": 0, "too_close_to_tell": 1}}, "r²SCAN against r²SCAN+rVV10": {"on_each_member's_sign": {"agree": 3, "disagree": 0}, "on_each_pair's_order": {"agree": 3, "disagree": 0}, "mean_difference": 0.423, "mean_absolute_difference_as_percent_of_the_mean_size": 9.4, "mean_absolute_difference_in_changes_between_members_as_percent_of_their_mean_size": 31.7}, "PBEsol against r²SCAN+rVV10": {"on_each_member's_sign": {"agree": 3, "disagree": 0}, "on_each_pair's_order": {"agree": 3, "disagree": 0}, "mean_difference": 0.127, "mean_absolute_difference_as_percent_of_the_mean_size": 3.4, "mean_absolute_difference_in_changes_between_members_as_percent_of_their_mean_size": 41.3}, "LDA against r²SCAN+rVV10": {"on_each_member's_sign": {"agree": 3, "disagree": 0}, "on_each_pair's_order": {"agree": 3, "disagree": 0}, "mean_difference": -1.04, "mean_absolute_difference_as_percent_of_the_mean_size": 23.2, "mean_absolute_difference_in_changes_between_members_as_percent_of_their_mean_size": 436.5}, "HSE06 against r²SCAN+rVV10": {"on_each_member's_sign": {"agree": 3, "disagree": 0}, "on_each_pair's_order": {"agree": 2, "disagree": 0, "too_close_to_tell": 1}, "mean_difference": 0.787, "mean_absolute_difference_as_percent_of_the_mean_size": 17.5, "mean_absolute_difference_in_changes_between_members_as_percent_of_their_mean_size": 61.9}}}, {"quantity": "the tetragonal phase's mean static permittivity", "methods_and_checks": ["DFT, for one domain at 0 K, from structures that the learned potential PET-MAD proposed. Each functional has its own relaxations. Against measurements, the static permittivity of stress-free cells in r²SCAN+rVV10 had errors of −31 to +145% (8 values) in HfO2 and its alloys and −11 to +27% (6 values) in ZrO2 and its alloys."], "members": [{"member": "Nb", "r²SCAN+rVV10": 49.5, "r²SCAN": 53.7, "PBEsol": 53.3, "LDA": 41.3, "HSE06": 49.2}, {"member": "Ta", "r²SCAN+rVV10": 50.6, "r²SCAN": 52.2, "PBEsol": 67.1, "LDA": 44.5, "HSE06": 49.1}, {"member": "V", "r²SCAN+rVV10": 44.9, "r²SCAN": 49.1, "PBEsol": 49.6, "LDA": 40.4, "HSE06": 48.6}], "agreement": {"margin": 0.4, "all methods": {"on_each_member's_sign": {"agree": 3, "disagree": 0}, "on_each_pair's_order": {"agree": 2, "disagree": 1}}, "r²SCAN against r²SCAN+rVV10": {"on_each_member's_sign": {"agree": 3, "disagree": 0}, "on_each_pair's_order": {"agree": 2, "disagree": 1}, "mean_difference": 3.33, "mean_absolute_difference_as_percent_of_the_mean_size": 6.9, "mean_absolute_difference_in_changes_between_members_as_percent_of_their_mean_size": 45.6}, "PBEsol against r²SCAN+rVV10": {"on_each_member's_sign": {"agree": 3, "disagree": 0}, "on_each_pair's_order": {"agree": 3, "disagree": 0}, "mean_difference": 8.33, "mean_absolute_difference_as_percent_of_the_mean_size": 17.2, "mean_absolute_difference_in_changes_between_members_as_percent_of_their_mean_size": 222.8}, "LDA against r²SCAN+rVV10": {"on_each_member's_sign": {"agree": 3, "disagree": 0}, "on_each_pair's_order": {"agree": 3, "disagree": 0}, "mean_difference": -6.27, "mean_absolute_difference_as_percent_of_the_mean_size": 13.0, "mean_absolute_difference_in_changes_between_members_as_percent_of_their_mean_size": 64.9}, "HSE06 against r²SCAN+rVV10": {"on_each_member's_sign": {"agree": 3, "disagree": 0}, "on_each_pair's_order": {"agree": 2, "disagree": 0, "too_close_to_tell": 1}, "mean_difference": 0.633, "mean_absolute_difference_as_percent_of_the_mean_size": 3.8, "mean_absolute_difference_in_changes_between_members_as_percent_of_their_mean_size": 91.2}}}, {"quantity": "the monoclinic phase's mean static permittivity", "methods_and_checks": ["DFT, for one domain at 0 K, from structures that the learned potential PET-MAD proposed. Each functional has its own relaxations. Against measurements, the static permittivity of stress-free cells in r²SCAN+rVV10 had errors of −31 to +145% (8 values) in HfO2 and its alloys and −11 to +27% (6 values) in ZrO2 and its alloys."], "members": [{"member": "Nb", "r²SCAN+rVV10": 20.8, "r²SCAN": 21.1, "PBEsol": 21.6, "LDA": 20.4, "HSE06": 20.3}, {"member": "Ta", "r²SCAN+rVV10": 20.4, "r²SCAN": 20.7, "PBEsol": 21.2, "LDA": 20.1, "HSE06": 19.8}, {"member": "V", "r²SCAN+rVV10": 20.6, "r²SCAN": 21.0, "PBEsol": 21.5, "LDA": 20.4, "HSE06": 20.1}], "agreement": {"margin": 0.2, "all methods": {"on_each_member's_sign": {"agree": 3, "disagree": 0}, "on_each_pair's_order": {"agree": 1, "disagree": 0, "too_close_to_tell": 2}}, "r²SCAN against r²SCAN+rVV10": {"on_each_member's_sign": {"agree": 3, "disagree": 0}, "on_each_pair's_order": {"agree": 1, "disagree": 0, "too_close_to_tell": 2}, "mean_difference": 0.333, "mean_absolute_difference_as_percent_of_the_mean_size": 1.6, "mean_absolute_difference_in_changes_between_members_as_percent_of_their_mean_size": 25.0}, "PBEsol against r²SCAN+rVV10": {"on_each_member's_sign": {"agree": 3, "disagree": 0}, "on_each_pair's_order": {"agree": 1, "disagree": 0, "too_close_to_tell": 2}, "mean_difference": 0.833, "mean_absolute_difference_as_percent_of_the_mean_size": 4.0, "mean_absolute_difference_in_changes_between_members_as_percent_of_their_mean_size": 25.0}, "LDA against r²SCAN+rVV10": {"on_each_member's_sign": {"agree": 3, "disagree": 0}, "on_each_pair's_order": {"agree": 1, "disagree": 0, "too_close_to_tell": 2}, "mean_difference": -0.3, "mean_absolute_difference_as_percent_of_the_mean_size": 1.5, "mean_absolute_difference_in_changes_between_members_as_percent_of_their_mean_size": 50.0}, "HSE06 against r²SCAN+rVV10": {"on_each_member's_sign": {"agree": 3, "disagree": 0}, "on_each_pair's_order": {"agree": 1, "disagree": 0, "too_close_to_tell": 2}, "mean_difference": -0.533, "mean_absolute_difference_as_percent_of_the_mean_size": 2.6, "mean_absolute_difference_in_changes_between_members_as_percent_of_their_mean_size": 25.0}}}]}